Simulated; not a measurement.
{"property": "migration barrier of a dopant or an impurity", "host": "ZnO", "host_structure": "wurtzite", "guest": "B", "defect": "interstitial B", "charge": 3, "unpaired_electrons": 0, "choice_of_charge": "A rough first look in r²SCAN tried the charges +3, +1 and −1, and set aside −1, for which it had no lowest form that held its carriers. This one was taken as the lowest of the rest over part of the gap. It needn't be the stable one at a given Fermi level.", "definition": "The highest point of the lowest path that was found on which the guest can travel without end in at least one direction, counted from the defect's lowest form (a form is a relaxed local minimum), at a fixed charge and spin. As for diffusion in equilibrium, the path needn't pass through that form, though a guest that starts there has to get out of it first. The guest may take a host atom's site while that atom stays beside it (within 3.3 Å for the lowest form, unless the path has a lower one, and about 4.7 Å on the way, or 0.3 Å more in the larger cell). It leaves out the energy to form the defect, and any trapping at others.", "method": "Plane-wave PAW DFT in our DFT code, on the host's r²SCAN lattice, with the supercell fixed and all atoms free. Forms were relaxed from many starts and joined by climbing-image elastic bands, in r²SCAN at 420 eV, in 96 sites with one mean-value k-point. The search then went on from its low forms and hops in 300 sites with one mean-value k-point. In all it took 127 relaxations and 102 bands in r²SCAN. r²SCAN's barrier is from single points on the deciding structures, at 520 eV with 2×2×2 k-points. HSE06's adds to each of those the change from r²SCAN to HSE06 in the 96-site cell, where both relaxed the forms and the bands. HSE06 had no search of its own. The barrier has no spin polarisation. Single points at 420 eV, with the searches' k-points, then tested the lowest form and the highest saddle against r²SCAN's triplet and, if that lay under 2.5 eV above, against a start with opposite spins. Warnings about magnetism can come from those. A charged cell has a uniform background, and no correction, which would nearly cancel in a barrier. There is no zero-point, thermal, spin–orbit or added dispersion term.", "known_errors": "Against measured barriers of interstitials, r²SCAN missed 13 in covalent semiconductors, mostly silicon, by 0.11 eV on average (at worst 0.75 too low); 5 of H, Li and He in TiO₂, SnO₂ and In₂O₃ by 0.42 eV on average (at worst 1.15 too low); and 10 loosely measured ones, most in nitrides, by 0.43 eV on average (at worst 1.15 too low). HSE06 did about as well. None was of a halogen or in HfO₂, ZrO₂ or Al₂O₃, and a measured barrier can include trapping or be along a harder direction. The search can miss a lower form or path. A second one, with other random starts and twice the effort, moved 3 of 97 barriers by over 0.1 eV. VASP, on the same structures, came within 0.02 eV of 18 r²SCAN barriers of closed-shell defects in hosts with a gap, on average, and 0.11 at worst.", "migration_barrier_eV": {"r2SCAN": 1.18, "HSE06": 1.22}, "r2SCAN_barrier_is_for_travel": "within the (0 0 1) plane", "directions": {"about": "These are r²SCAN's as relaxed, and those by extent count from form A. Directions and planes are in the conventional cell, and stand for their equivalents, which together may span more dimensions than one path does. All but the lowest had a lighter search, and so are upper bounds.", "r2SCAN_barriers_by_extent_of_travel_eV": {"within the (0 0 1) plane": 1.18, "in all three dimensions": 1.37}}, "path": {"about": "Structures and energies here are r²SCAN's as relaxed, before the final single points, and energies count from form A. A letter stands for all of a form's copies by symmetry, and a hop may be taken either way. Up to five of the lowest forms are listed, with those on the path. Other atoms than those named may lie well off their sites.", "forms": {"A": {"r2SCAN_energy_eV": 0.0, "is": "B between the sites. Nearest to the guest are 3 O at 1.39 Å."}, "B": {"r2SCAN_energy_eV": 0.16, "is": "B between the sites. Nearest to the guest are 3 O at 1.37 to 1.40 Å."}, "C": {"r2SCAN_energy_eV": 0.29, "is": "B 1.0 Å from a site of Zn, with a displaced Zn atom 2.2 Å from it. Nearest to the guest are 3 O at 1.36 to 1.41 Å."}, "D": {"r2SCAN_energy_eV": 0.34, "is": "B 0.7 Å from a site of Zn, with a displaced Zn atom 2.6 Å from it. Nearest to the guest are 3 O at 1.39 to 1.40 Å."}, "E": {"r2SCAN_energy_eV": 0.39, "is": "B 0.7 Å from a site of Zn, with a displaced Zn atom 2.4 Å from it. Nearest to the guest are 3 O at 1.38 to 1.41 Å."}}, "hops": [{"hop": 1, "between": ["B", "A"], "largest_moves": "B by 1.3 Å", "r2SCAN_energies_along_it_eV": [0.16, 0.25, 1.18, 0.92, 0.82, 0.14, 0.0], "is_the_highest": true}, {"hop": 2, "between": ["B", "B"], "largest_moves": "B by 1.3 Å and Zn by 1.0 Å", "r2SCAN_energies_along_it_eV": [0.16, 0.27, 0.65, 0.61, 0.23, 0.17, 0.16]}], "a_sequence_of_hops_that_repeats": [1, 2, 1], "at_the_highest_saddle": "Nearest to the guest are 3 O at 1.43 Å and 1 O at 2.04 Å."}, "r2SCAN_as_relaxed_by_sites_in_the_supercell_eV": {"96": 1.12, "300": 1.18, "96, for the larger cell's form and saddle": 1.12}, "structures": {"about": "The cells are the host's r²SCAN ones. The atoms are those within 4.5 Å of the guest, in Å from it, as r²SCAN relaxed them. The saddle needn't lie beside the lowest form.", "space_group": "P6_3mc (186)", "conventional_cell_ang": [[3.235, 0.0, 0.0], [-1.618, 2.802, 0.0], [0.0, 0.0, 5.211]], "supercell_ang": [[0.0, 0.0, -15.634], [8.088, -14.008, 0.0], [-8.088, -14.008, 0.0]], "lowest_form": ["B 0.00 0.00 0.00", "O 1.20 -0.69 0.05", "O 0.00 1.38 0.05", "O -1.20 -0.69 0.05", "Zn 0.00 -2.21 0.95", "Zn -1.91 1.10 0.95", "Zn 1.91 1.11 0.95", "Zn -1.64 -0.95 -2.05", "Zn 0.00 1.89 -2.06", "Zn 1.64 -0.95 -2.05", "O -1.63 0.94 -2.51", "O 0.00 -1.88 -2.51", "O 1.63 0.94 -2.51", "O -1.63 0.94 2.80", "O 0.00 -1.88 2.80", "O 1.63 0.94 2.80", "O 3.32 1.92 0.06", "O -3.32 1.92 0.06", "O 0.00 -3.84 0.06", "Zn 0.00 1.88 3.43", "Zn 1.63 -0.94 3.43", "Zn -1.63 -0.94 3.43", "Zn 0.00 4.03 0.83", "Zn 3.49 -2.02 0.83", "Zn -3.50 -2.02 0.84", "Zn -3.26 1.89 -1.93", "Zn 3.27 1.88 -1.93", "Zn 0.00 -3.77 -1.93", "O 0.00 3.75 -2.47", "O 3.25 -1.88 -2.47", "O -3.25 -1.88 -2.47"], "highest_saddle": ["B 0.00 0.00 0.00", "O 0.43 -0.25 -1.34", "O -0.46 -1.17 0.68", "O 0.78 0.98 0.69", "O -1.76 1.01 0.24", "Zn 1.31 -0.76 1.74", "Zn -0.95 -1.51 -1.94", "Zn 0.83 1.58 -1.95", "Zn -0.75 2.33 1.24", "Zn -2.39 -0.52 1.24", "O 2.61 -1.51 0.63", "Zn -2.39 1.38 -1.56", "Zn 2.52 -1.46 -1.30", "O -2.50 -0.49 -2.20", "O -0.83 2.41 -2.21", "Zn 2.50 2.25 1.16", "Zn -0.70 -3.29 1.16", "O 0.92 -0.54 3.53", "O -0.74 2.29 3.18", "O -2.35 -0.51 3.18", "O 2.53 2.33 -2.11", "O -0.75 -3.36 -2.11", "O -0.73 4.12 0.52", "O -3.93 -1.43 0.52", "Zn 0.86 1.40 3.92", "Zn -0.79 -1.45 3.91", "O 4.09 1.33 0.54", "O 0.89 -4.21 0.54", "Zn 4.23 -0.51 1.23", "Zn 2.56 -3.41 1.23"]}, "warnings_in_any_run_including_those_set_aside": {"cutoff_below_recommended": "The cutoff of 420 eV is below the recommended 500 eV.", "lost_moment": "An atom or the cell lost its initial magnetic moment.", "neb_end_point": "The last end point is at least 0.355 eV higher than another geometry on the same side of the energy maximum, so the barrier from this end point is underestimated.", "barrier_in_doubt": "The path is highest at an end point, so it has no barrier, to the accuracy of force_tolerance."}, "run_times": ["a first look at one charge, with several r²SCAN relaxations side by side, in our DFT code (97 atoms): 328 s on 16 vCPUs (AMD EPYC).", "a stretch of the search, which is many r²SCAN relaxations and elastic bands, in our DFT code, 6 runs (97 to 301 atoms): 185 to 6,596 s each on 16 vCPUs (AMD EPYC, Intel Xeon).", "r²SCAN single point, in our DFT code, 2 runs (97 atoms): 18 to 25 s each on 16 vCPUs (AMD EPYC).", "r²SCAN single point, at the higher cutoff and on the finer mesh, in our DFT code, 5 runs (301 atoms): 416 to 574 s each on 16 vCPUs (AMD EPYC).", "relaxations in r²SCAN and then in HSE06, in our DFT code, 2 runs (97 atoms): 89 to 107 s each on 16 vCPUs (AMD EPYC).", "elastic bands in r²SCAN and then in HSE06, with their ends' relaxations, in our DFT code, 3 runs (97 atoms): 366 to 433 s each on 16 vCPUs (AMD EPYC).", "HSE06 single point, in our DFT code (97 atoms): 81 s on 16 vCPUs (AMD EPYC).", "r²SCAN single points that test a closed shell against spin-polarised states, in our DFT code (301 atoms): 892 s on 16 vCPUs (AMD EPYC).", "r²SCAN and HSE06 single points that test a closed shell against spin-polarised states, in our DFT code, 2 runs (97 atoms): 432 to 450 s each on 16 vCPUs (AMD EPYC)."]}